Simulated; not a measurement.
{"material": "amorphous La₀.₇Sc₀.₃O₁.₂₉N₀.₁₄ on GaN", "family": "amorphous insulators on GaN and silicon carbide", "design": {"channel": "GaN", "host": "La", "guest": "Sc", "share": 0.3, "nitrogen": 0.1}, "what": "one cell of amorphous La₀.₇Sc₀.₃O₁.₂₉N₀.₁₄", "formula": "La28Sc12N6O51", "method": "Quenched from the melt with the learned potential PET-MAD, which also gave the vibrations, and relaxed with its cell in r²SCAN (our DFT code). The gap with vibrations is from one snapshot, so its difference from the gap at rest is noisy. A gap is at Γ. It passes over one filled level for every 20 anions, and up to as many empty ones that are spread over fewer than ten atoms. The optical permittivity is from r²SCAN in VASP.", "check_against_measurements": {"summary": "Barriers for holes were compared with 18 photoemission values from three groups, mostly of simple oxides on GaN. A change of insulator within one group's values was 0.63 eV off, against 1.03 eV for predicting no change, but among the metal oxides alone it was hardly better than predicting no change. Barriers for electrons failed the same check (1.6 eV off, no better than no change), and oxynitrides, the interface's own dipole and the other properties are unchecked.", "properties": {"barrier for holes": {"bar": "missed, with an error in a change of 0.63 eV, where 0.5 was allowed and predicting no change gives 1.03", "least_change_taken_as_resolved": "0.65 eV"}}, "failed": {"barrier for electrons": "an error in a change of 1.63 eV, against a bar of 0.50 and 1.60 for predicting no change"}}, "known_limit": "Against 12 measured cases on GaN and SiC, ten of this method's conduction edges were within about 0.8 eV, as often high as low. MgO's was about 3 eV too low, and that of an oxide of Al and Ti 1.5 eV too high. So a change in the barrier for electrons between insulators was no better than predicting none.", "caveats": ["By our own rule, a cell is partly crystallised if its cations' strongest Bragg peak is over half a perfect crystal's. Glassy ones have 0.15 to 0.4 of it, and some lie between.", "The hybrid's gaps of these glasses can miss those of real films by about 2 eV either way. Silica's is 9.9 eV against a measured 8.9 (Afanas'ev and Stesmans, 2000), and MgO's barriers on GaN are 2.3 eV for holes and 0.1 for electrons, against a measured 1.2 and 2.8 (Supardan and colleagues, 2019)."], "quench_ps": 13.8, "partly_crystallised": false, "density_g_cm3": 5.344, "optical_permittivity_zz": 4.46, "gap_ev": {"r2scan": 2.668, "hse06": 3.46, "dielectric_dependent_pbe0": 3.997, "dielectric_dependent_pbe0_with_vibrations": 4.05}, "cations": {"La": {"anions_around": 5.893, "median_bond_angstrom": 2.457}, "Sc": {"anions_around": 5.167, "median_bond_angstrom": 2.087}}, "largest_force_left_ev_angstrom": 0.036, "structure_from_learned_potential": {"lattice_angstrom": [[11.777, 0.0, 0.0], [0.0, 11.777, 0.0], [0.0, 0.0, 11.777]], "sites_fractional": [["O", 0.8606, 0.887, 0.0664], ["Sc", 0.6939, 0.9129, 0.7193], ["N", 0.1763, 0.3699, 0.9259], ["O", 0.2913, 0.9066, 0.7914], ["La", 0.3695, 0.3257, 0.5721], ["Sc", 0.6965, 0.1912, 0.3611], ["N", 0.0522, 0.0833, 0.4484], ["La", 0.0972, 0.2407, 0.7753], ["O", 0.2706, 0.2245, 0.4087], ["O", 0.0148, 0.0582, 0.7518], ["La", 0.3694, 0.2568, 0.9233], ["O", 0.4588, 0.4689, 0.4631], ["Sc", 0.536, 0.4763, 0.806], ["O", 0.3019, 0.9681, 0.5459], ["O", 0.1053, 0.5875, 0.032], ["La", 0.5301, 0.9636, 0.4789], ["La", 0.8288, 0.4927, 0.2476], ["La", 0.8845, 0.0695, 0.5984], ["O", 0.6098, 0.6213, 0.8869], ["La", 0.7168, 0.8657, 0.2486], ["O", 0.0895, 0.8811, 0.9419], ["O", 0.8329, 0.3967, 0.0672], ["Sc", 0.7553, 0.6161, 0.7407], ["La", 0.2265, 0.8399, 0.426], ["N", 0.4, 0.5335, 0.2392], ["O", 0.6506, 0.8736, 0.8849], ["O", 0.9725, 0.3936, 0.7258], ["O", 0.4964, 0.1942, 0.0765], ["O", 0.6405, 0.5021, 0.6665], ["Sc", 0.5429, 0.4427, 0.3146], ["Sc", 0.2108, 0.1072, 0.5147], ["O", 0.8678, 0.6286, 0.8755], ["La", 0.5733, 0.0284, 0.9952], ["N", 0.4825, 0.1026, 0.838], ["N", 0.2383, 0.4897, 0.5639], ["O", 0.8245, 0.2604, 0.2751], ["O", 0.01, 0.1102, 0.1278], ["O", 0.1255, 0.748, 0.5586], ["O", 0.2032, 0.1265, 0.9284], ["Sc", 0.2739, 0.6426, 0.625], ["La", 0.4744, 0.7791, 0.8245], ["La", 0.647, 0.3234, 0.0404], ["La", 0.7521, 0.7331, 0.9926], ["O", 0.5126, 0.9114, 0.6753], ["O", 0.1506, 0.6468, 0.7549], ["O", 0.4135, 0.6167, 0.7266], ["Sc", 0.3857, 0.0356, 0.7027], ["O", 0.7207, 0.9631, 0.5548], ["La", 0.077, 0.8433, 0.7393], ["La", 0.3723, 0.8251, 0.1691], ["O", 0.3585, 0.706, 0.9912], ["O", 0.6843, 0.5026, 0.4018], ["O", 0.353, 0.6946, 0.4712], ["O", 0.5744, 0.7957, 0.1213], ["O", 0.6418, 0.0379, 0.3153], ["O", 0.0397, 0.3419, 0.1603], ["O", 0.9471, 0.4265, 0.4364], ["La", 0.0721, 0.3064, 0.3531], ["La", 0.9668, 0.4535, 0.9309], ["O", 0.6695, 0.7442, 0.6717], ["O", 0.7604, 0.0701, 0.7723], ["O", 0.1565, 0.8394, 0.2291], ["La", 0.2544, 0.5568, 0.8887], ["O", 0.6383, 0.7807, 0.4114], ["O", 0.5516, 0.2725, 0.3192], ["Sc", 0.2412, 0.9661, 0.9388], ["O", 0.1709, 0.4758, 0.3211], ["La", 0.2286, 0.457, 0.142], ["Sc", 0.8894, 0.2386, 0.1168], ["O", 0.3875, 0.9536, 0.3148], ["Sc", 0.1225, 0.2271, 0.0465], ["O", 0.854, 0.6626, 0.1577], ["O", 0.4829, 0.1347, 0.5821], ["O", 0.4442, 0.3423, 0.7481], ["La", 0.902, 0.04, 0.9274], ["O", 0.9715, 0.2335, 0.9446], ["La", 0.0153, 0.9896, 0.277], ["O", 0.2542, 0.1743, 0.6662], ["La", 0.0286, 0.7554, 0.0912], ["O", 0.8856, 0.8718, 0.686], ["O", 0.8863, 0.8682, 0.345], ["O", 0.7553, 0.1478, 0.0394], ["O", 0.6402, 0.4774, 0.1729], ["La", 0.5087, 0.595, 0.0803], ["La", 0.7842, 0.4131, 0.5489], ["La", 0.3972, 0.1568, 0.2479], ["La", 0.614, 0.2036, 0.7219], ["O", 0.7461, 0.2134, 0.5264], ["La", 0.8243, 0.7808, 0.5176], ["O", 0.374, 0.9674, 0.049], ["O", 0.4359, 0.4536, 0.9604], ["O", 0.65, 0.3542, 0.8541], ["Sc", 0.3116, 0.5371, 0.398], ["La", 0.0381, 0.5346, 0.6003], ["O", 0.2665, 0.256, 0.1415], ["La", 0.5606, 0.6334, 0.5291], ["N", 0.8508, 0.6026, 0.5986]]}, "structure_after_r2scan": {"lattice_angstrom": [[11.638, 0.242, 0.252], [0.242, 11.911, 0.012], [0.252, 0.012, 11.955]], "sites_fractional": [["O", 0.8448, 0.8816, 0.057], ["Sc", 0.6956, 0.9078, 0.7115], ["N", 0.1771, 0.3733, 0.9496], ["O", 0.2873, 0.9149, 0.7891], ["La", 0.3649, 0.3266, 0.5658], ["Sc", 0.6882, 0.1969, 0.3652], ["N", 0.0596, 0.0295, 0.4683], ["La", 0.0948, 0.2346, 0.8021], ["O", 0.2592, 0.2153, 0.4196], ["O", 0.0087, 0.0636, 0.7551], ["La", 0.3717, 0.2666, 0.9164], ["O", 0.4551, 0.4699, 0.4564], ["Sc", 0.5346, 0.4766, 0.7948], ["O", 0.3135, 0.9778, 0.5428], ["O", 0.1118, 0.609, 0.0361], ["La", 0.5367, 0.9654, 0.4771], ["La", 0.8206, 0.4894, 0.2212], ["La", 0.8882, 0.0685, 0.6023], ["O", 0.6117, 0.6147, 0.8728], ["La", 0.7128, 0.869, 0.2373], ["O", 0.0829, 0.8935, 0.9508], ["O", 0.8252, 0.3838, 0.0549], ["Sc", 0.756, 0.6066, 0.7218], ["La", 0.2336, 0.8502, 0.4325], ["N", 0.3973, 0.5449, 0.2372], ["O", 0.6417, 0.8677, 0.8734], ["O", 0.9896, 0.3973, 0.7718], ["O", 0.4861, 0.191, 0.0723], ["O", 0.6454, 0.4928, 0.6546], ["Sc", 0.5372, 0.4454, 0.3062], ["Sc", 0.2018, 0.1049, 0.5309], ["O", 0.8694, 0.6263, 0.8455], ["La", 0.5627, 0.0258, 0.9787], ["N", 0.4778, 0.1065, 0.8311], ["N", 0.2376, 0.4968, 0.5644], ["O", 0.8097, 0.2842, 0.2847], ["O", 0.0276, 0.1517, 0.1965], ["O", 0.1376, 0.7618, 0.5705], ["O", 0.2144, 0.1339, 0.95], ["Sc", 0.2712, 0.6457, 0.6263], ["La", 0.4696, 0.7797, 0.8172], ["La", 0.6438, 0.3136, 0.0315], ["La", 0.7514, 0.7292, 0.9698], ["O", 0.5159, 0.9142, 0.6707], ["O", 0.1493, 0.6468, 0.7596], ["O", 0.4119, 0.6185, 0.7261], ["Sc", 0.3866, 0.0403, 0.7011], ["O", 0.7302, 0.964, 0.5512], ["La", 0.0737, 0.841, 0.743], ["La", 0.3729, 0.8247, 0.1678], ["O", 0.3621, 0.704, 0.9845], ["O", 0.678, 0.5115, 0.3818], ["O", 0.3594, 0.6951, 0.4748], ["O", 0.5833, 0.7824, 0.1174], ["O", 0.6556, 0.0433, 0.32], ["O", 0.0205, 0.3752, 0.1591], ["O", 0.9804, 0.362, 0.5015], ["La", 0.0848, 0.3042, 0.3432], ["La", 0.9715, 0.477, 0.9532], ["O", 0.6752, 0.741, 0.6598], ["O", 0.7496, 0.0646, 0.7778], ["O", 0.1641, 0.8495, 0.2336], ["La", 0.2571, 0.5637, 0.8916], ["O", 0.6465, 0.7856, 0.4107], ["O", 0.5389, 0.2745, 0.322], ["Sc", 0.2373, 0.97, 0.939], ["O", 0.1658, 0.4825, 0.328], ["La", 0.2247, 0.4741, 0.148], ["Sc", 0.8884, 0.2379, 0.1267], ["O", 0.4017, 0.9554, 0.3041], ["Sc", 0.1284, 0.2404, 0.0652], ["O", 0.8655, 0.6366, 0.1076], ["O", 0.4843, 0.1383, 0.579], ["O", 0.4359, 0.351, 0.7381], ["La", 0.8873, 0.0368, 0.9258], ["O", 0.9818, 0.2026, 0.9756], ["La", 0.0149, 0.9869, 0.2903], ["O", 0.25, 0.1767, 0.6735], ["La", 0.0203, 0.7693, 0.103], ["O", 0.8853, 0.8697, 0.6851], ["O", 0.8935, 0.8346, 0.3096], ["O", 0.7614, 0.1446, 0.0554], ["O", 0.6334, 0.4676, 0.16], ["La", 0.5104, 0.5935, 0.069], ["La", 0.7867, 0.4113, 0.5157], ["La", 0.3963, 0.1602, 0.2522], ["La", 0.6133, 0.2052, 0.7098], ["O", 0.7384, 0.2164, 0.5268], ["La", 0.8349, 0.778, 0.5061], ["O", 0.3787, 0.9491, 0.0308], ["O", 0.4351, 0.4572, 0.9543], ["O", 0.6358, 0.3431, 0.848], ["Sc", 0.3069, 0.545, 0.4009], ["La", 0.0384, 0.5129, 0.6242], ["O", 0.2512, 0.272, 0.1779], ["La", 0.5631, 0.6341, 0.5165], ["N", 0.8551, 0.5918, 0.573]]}, "run_times": ["r²SCAN and HSE06 on the channel's crystal in our DFT code (4 atoms): 11 s on 16 vCPUs (Intel Xeon).", "melt, quench and vibrations of the glass with PET-MAD, 6 runs (97 atoms): 1,941 to 2,314 s each on 4 vCPUs (AMD EPYC).", "r²SCAN relaxation of the glass in our DFT code, 6 runs (97 atoms): 365 to 1,195 s each on 16 vCPUs (Intel Xeon).", "levels of the glass in our DFT code, once with HSE06 and twice with dielectric-dependent PBE0, 6 runs (97 atoms): 465 to 896 s each on 16 vCPUs (Intel Xeon).", "melt and quench of the insulator on the channel with PET-MAD, 10 runs (281 atoms): 488 to 1,452 s each on 16 vCPUs (AMD EPYC, Intel Xeon).", "r²SCAN relaxation of the stack in our DFT code, 10 runs (371 atoms): 765 to 2,161 s each on 16 vCPUs (Intel Xeon)."]}